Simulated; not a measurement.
{"formula": "RhSbO4", "space_group": "Imma", "property": "orbital make-up of the electronic states", "method": {"name": "r²SCAN, with Löwdin's projections of the states", "program": "our DFT code", "known_error": "In our tests on 61 crystals, our DFT code and VASP agreed within 0.05 eV on a centre and 1 point on a share nine times in ten, but another choice of orbitals often changes a share by 10 to 60% of itself, and typically moves a centre by 0.1 eV, or by 0.3 for an early metal's d and 0.7 for a metal's p."}, "notes": ["Our DFT code projects the states on free atoms' orbitals, made orthogonal by Löwdin's method, and our own script averages over energy, so counts and shares are approximate.", "A shell's centre is the mean energy of the middle 80% of its filled states, over all its element's atoms, and its marks are the means around their 10% and 90% points. Its count includes its share of the bonds, so a formally empty shell has one too.", "What a shell has below the lowest energy that is counted, as in the 2s bands of N, O and F, is left out, so its count can be short.", "Energies are from the valence-band top, and states are counted down to −12 eV, or −17 for Sb 5s. A shell may have gaps between its marks, so its centre is a mean and needn't be a level. Weight in a distant band can pull a mark far out, and the centre too.", "The shares of the highest filled and the lowest empty state are means over any states that are degenerate with them. Those within 0.3 eV can differ, since a flatter band nearby can outweigh that state.", "The rest of the states lies in shells that aren't named, such as most elements' outer s, or in no orbital, as between the atoms. Most metals' empty p shells aren't projected on, so their neighbours' counts and shares take in part of that weight.", "These states are calculated without spin–orbit coupling, which would split Sb 5p.", "The remaining notes are on the crystal's structure and ground state.", "In our tests on compounds of Rh, Ir, Pd, Pt or Au with oxygen or a halogen, the gap in r²SCAN was typically 30 to 50% narrower than HSE06's, which may itself be too wide."], "caution": "The crystal's structure or ground state is in some doubt; see the notes after the results.", "structure": {"cell": {"a": 6.128, "b": 6.23, "c": 8.591}, "sites": [["Rh", "4c", 0.25, 0.25, 0.25], ["Sb", "4a", 0, 0, 0], ["O", "8h", 0, 0.0348, 0.23], ["O", "8i", 0.2193, 0.25, 0.0111]], "relaxed_in": "r²SCAN", "starting_structure": "a calculated one from the Alexandria database"}, "values": {"filled_shells": {"Rh 4d": {"electrons_per_atom": 7.3, "centre_eV": -2.05, "lower_mark_eV": -6.0, "upper_mark_eV": -0.1}, "Sb 5s": {"electrons_per_atom": 0.9, "centre_eV": -8.71, "lower_mark_eV": -10.0, "upper_mark_eV": -2.6}, "Sb 5p": {"electrons_per_atom": 1.1, "centre_eV": -5.99, "lower_mark_eV": -7.0, "upper_mark_eV": -3.3}, "O 2p": {"electrons_per_atom": 4.9, "centre_eV": -4.04, "lower_mark_eV": -6.8, "upper_mark_eV": -1.8}}, "shares_within_0.3_eV_of_the_valence_band_top_percent": {"Rh 4d": 70, "O 2p": 27, "Sb 5p": 1, "the rest": 2}, "shares_within_0.3_eV_of_the_conduction_band_bottom_percent": {"Rh 4d": 58, "O 2p": 20, "Sb 5p": 10, "the rest": 12}, "shares_of_the_highest_filled_state_percent": {"Rh 4d": 63, "O 2p": 36, "the rest": 1}, "shares_of_the_lowest_empty_state_percent": {"Rh 4d": 59, "O 2p": 16, "Sb 5p": 12, "the rest": 13}}, "ground_state": {"method": "r²SCAN", "program": "our DFT code", "energy_above_hull_meV_per_atom": 146, "magnetic_order": "none"}, "notes_on_the_results": {"notes": ["The remaining notes are on the crystal's structure and ground state.", "The crystal lies 146 meV per atom above another structure of this formula, one from the Materials Project in space group I4_1md."]}, "run_times": {"this_property": ["Our DFT code, r²SCAN single point with density of states (12 atoms, 6×6×6 k-mesh, 13×13×13 k-mesh for the density of states): 28 s on 16 vCPUs (Intel Xeon)."]}}